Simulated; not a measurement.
{"formula": "BaO", "space_group": "Fm-3m", "property": "the optical frequencies, with the atoms that move in each", "method": {"name": "lattice dynamics at Γ, starting from the crystal as relaxed in rev-vdW-DF2", "program": "VASP 6.6.1", "run_in": "rev-vdW-DF2", "as_run": ["VASP calculated the vibrations at Γ from displacements in rev-vdW-DF2, for the relaxed crystal."], "in_general": "The harmonic frequencies at the zone centre of the primitive cell are calculated in the ground state's own method and magnetic order, for a metal or an insulator. They leave out the longitudinal shift, anharmonicity and the rest of the zone, so they can't show that a crystal is stable. Against 15 or more crystals' measurements, r²SCAN's and HSE06's highest frequency was typically 2 or 3% off, more if soft. Our DFT code gives the force constants, or VASP the forces on displaced atoms, from which our own scripts take them. The scripts impose the crystal's symmetry and the acoustic sum rule, and find the modes."}, "notes": ["VASP calculated the vibrations at Γ from displacements in rev-vdW-DF2, for the relaxed crystal."], "values": {"lowest_optical_vibration_at_Γ_in_cm⁻¹": 101, "highest_vibration_at_Γ_without_the_longitudinal_shift_in_cm⁻¹": 101}, "structure": {"cell": {"a": 5.53}, "sites": [["Ba", "4a", 0, 0, 0], ["O", "4b", 0.5, 0.5, 0.5]], "relaxed_in": "rev-vdW-DF2", "starting_structure": "a measured one from the Crystallography Open Database"}, "notes_on_the_results": {"notes": ["Optical vibrations at Γ in cm⁻¹: 101 (×3). Its kinetic energy is 90% O and 10% Ba. In a polar crystal these are the transverse frequencies.", "Each element's frequency in cm⁻¹, if one of its atoms moved in every primitive cell, all in step, with the other atoms held, as a root mean square over sites and directions: Ba 33 and O 96. That leaves out the forces between an atom and its own copies, the nearest 3.9 Å away, so an atom that moved alone could be far faster. The root mean square of all the frequencies at Γ, with the three acoustic ones as zero, is 72 cm⁻¹."]}, "run_times": {"this_calculation": ["VASP, rev-vdW-DF2 forces in one displaced cell for Γ phonons, 2 runs (2 atoms, 7×7×7 k-mesh): 25 to 28 s each on 16 vCPUs (AMD EPYC)."]}}